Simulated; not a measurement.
{"formula": "Ba2Ca2BiSbS", "space_group": "I4mm", "property": "dielectric response", "method": {"name": "r²SCAN perturbation theory for the field, and r²SCAN+rVV10 finite displacements for the vibrations, at 0 K", "program": "dft", "known_error": "In our tests against measurements, in r²SCAN, electronic permittivities of main-group and closed-shell compounds were typically 4% too high (65 crystals), and static ones from 20 to 40 were 16% off (20, mostly measured at room temperature)."}, "notes": ["In our tests on crystals that have gaps under 1.5 eV and no Pb or Bi, the electronic permittivity was up to 40% off.", "The indices and the reflectance, at normal incidence, hold well below the gap and above the vibrations, and the polarisability is by Clausius and Mossotti's relation. A single permittivity is a mean over directions, and the single index and the reflectance follow from the mean electronic permittivity. The principal indices are listed lowest first, and the birefringence is their spread.", "Tensors have x along a and y in the plane of a and b, and a Born tensor is that of the atom at its site's listed position, with a row for each direction of the field. An element's sites are numbered in the structure's order.", "The listed frequencies are harmonic, at Γ and transverse, with each degenerate set given once. Stability away from Γ wasn't calculated.", "The static permittivity is for a cell that keeps its shape, so it leaves out any part from a piezoelectric strain.", "The remaining notes are on the crystal's structure and ground state.", "The ground state's two gaps alone don't show whether spin–orbit coupling has inverted the bands.", "Without spin–orbit coupling, the gap in r²SCAN+rVV10 of a compound of Pb, Bi or Po can be far wider than the real one, as it is in PbTe and Bi₂Te₃.", "With spin–orbit coupling a gap in r²SCAN+rVV10 is usually too narrow, unless the bands are inverted, so it needn't be nearer the real one than the gap without."], "caution": "Some of these results are doubtful; see the notes after them.", "values": {"static_permittivity": 24.2, "electronic_permittivity": 8.87, "ionic_permittivity": 15.3, "refractive_index": 2.98, "principal_refractive_indices": [2.83, 3.05, 3.05], "birefringence": 0.22, "reflectance_below_the_gap": 0.247, "electronic_polarisability_Å3_per_formula_unit": 42.9, "static_permittivity_tensor": [[28.0, 0, 0], [0, 28.0, 0], [0, 0, 16.6]], "electronic_permittivity_tensor": [[9.3, 0, 0], [0, 9.3, 0], [0, 0, 8.01]], "born_charges_e": [{"site": "Ba1", "mean": 2.64, "tensor": [[2.62, 0, 0], [0, 2.62, 0], [0, 0, 2.67]]}, {"site": "Ba2", "mean": 2.59, "tensor": [[2.67, 0, 0], [0, 2.67, 0], [0, 0, 2.43]]}, {"site": "Ca", "mean": 2.32, "tensor": [[2.83, 0, 0], [0, 2.18, 0], [0, 0, 1.95]]}, {"site": "Bi", "mean": -3.31, "tensor": [[-3.47, 0, 0], [0, -3.47, 0], [0, 0, -2.98]]}, {"site": "Sb", "mean": -3.49, "tensor": [[-3.58, 0, 0], [0, -3.58, 0], [0, 0, -3.32]]}, {"site": "S", "mean": -3.06, "tensor": [[-3.24, 0, 0], [0, -3.24, 0], [0, 0, -2.69]]}], "infrared_active_frequencies_cm-1": [48, 55, 67, 81, 91, 97, 103, 143, 154, 192, 386], "permittivity_that_each_adds": [3.42, 3.93, 0.0, 0.94, 4.05, 0.9, 0.26, 0.74, 0.2, 0.54, 0.34], "other_optical_frequencies_cm-1": [95], "highest_polar_longitudinal_frequency_cm-1": 398}, "structure": {"cell": {"a": 5.241, "c": 18.062}, "sites": [["Ba", "2a", 0, 0, 0], ["Ba", "2a", 0, 0, 0.3472], ["Ca", "4b", 0, 0.5, 0.1715], ["Bi", "2a", 0, 0, 0.8003], ["Sb", "2a", 0, 0, 0.5471], ["S", "2a", 0, 0, 0.1733]], "relaxed_in": "r²SCAN+rVV10", "starting_structure": "a calculated one from the Open Quantum Materials Database"}, "ground_state": {"method": "r²SCAN+rVV10", "program": "dft", "energy_above_hull_meV_per_atom": 0, "magnetic_order": "none"}, "notes_on_the_results": {"notes": ["The least direct gap is only 0.80 eV in r²SCAN+rVV10, whose gaps are usually too narrow, and spin–orbit coupling is left out, so the electronic permittivity and the figures that follow from it may be far off.", "Of the 15.3 that the ions add to the mean permittivity, 4.05 comes from the vibration at 91 cm⁻¹ (kinetic energy 70% Ca and 19% Sb), 3.93 from that at 55 cm⁻¹ (49% Ba and 42% Sb) and 3.42 from that at 48 cm⁻¹ (50% Ba and 46% Bi). The polar vibrations' mean frequency, weighted by what each adds and taken over inverse squares, is 66 cm⁻¹.", "The lowest optical vibration's kinetic energy is 50% Ba and 46% Bi, and the highest one's 53% S and 47% Ca.", "Spin–orbit coupling more than halves the gap in r²SCAN+rVV10, so these values, which leave it out, may be far off."]}, "run_times": {"this_property": ["r²SCAN+rVV10 finite-difference Γ-point phonons with their ground state (7 atoms, 147 k-points): 65 s on 16 vCPUs (AMD EPYC).", "r²SCAN DFPT permittivity and Born charges with their ground state (7 atoms, 147 k-points, 588-point k-mesh for the density and further k-points of its own for the field's response): 58 s on 16 vCPUs (AMD EPYC).", "Together these used 33 vCPU-minutes."]}}